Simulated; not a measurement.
{"formula": "Ba3MgIrO6", "space_group": "R-3c", "property": "electric field gradients and quadrupole couplings", "method": {"name": "r²SCAN", "program": "dft", "known_error": "These runs use the DFT code's usual PAW data, as the ground state did."}, "notes": ["The gradients are for atoms at rest. Vzz is the tensor's principal value of largest size. A coupling is the size of eQVzz/h, for the isotope's tabulated quadrupole moment Q (Stone, IAEA, INDC(NDS)-0833, 2021).", "Spin–orbit coupling is left out, which can move the gradients at and beside Ir. In our tests it moved some heavy elements' by next to nothing, and Bi's in Bi₂Se₃ by over half.", "The gradient at Ir depends on how its open d shell is filled, which spin–orbit coupling, left out here, can change. In our tests on four salts of Fe with nearly degenerate d orbitals, the splittings were mostly 1.6 to 3 times too large.", "The remaining notes are on the crystal's structure and ground state.", "The magnetic orders were compared without spin–orbit coupling, which is strong on Ir, and can change which is lowest.", "r²SCAN can choose the wrong magnetic order, or give one to a crystal that really has none."], "caution": "The crystal's structure or ground state is in some doubt; see the notes after the results.", "values": {"sites": {"Ba": {"Vzz_1e21_V_per_m2": 11.9, "asymmetry": 0.19, "isotope": "137Ba", "quadrupole_coupling_size_MHz": 67.9, "highest_NQR_line_MHz": 34.2}, "Mg": {"Vzz_1e21_V_per_m2": -1.74, "asymmetry": 0.11, "isotope": "25Mg", "quadrupole_coupling_size_MHz": 8.38, "highest_NQR_line_MHz": 2.51}, "Ir": {"Vzz_1e21_V_per_m2": -25.6, "asymmetry": 0.33, "Vzz_axis": "towards a neighbouring O", "isotope": "191Ir", "quadrupole_coupling_size_MHz": 505, "highest_NQR_line_MHz": 257}, "O": {"Vzz_1e21_V_per_m2": 8.71, "asymmetry": 0.16, "isotope": "17O", "quadrupole_coupling_size_MHz": 5.39, "highest_NQR_line_MHz": 1.61}}}, "structure": {"cell": {"a": 10.167, "c": 11.336}, "sites": [["Ba", "18e", 0.3632, 0, 0.25], ["Mg", "6a", 0, 0, 0.25], ["Ir", "6b", 0, 0, 0], ["O", "36f", 0.0172, 0.1615, 0.3845]], "relaxed_in": "r²SCAN", "starting_structure": "a guess, made by putting other elements into another crystal's structure, and relaxing or resizing it with learned potentials"}, "ground_state": {"method": "r²SCAN", "program": "dft", "energy_above_hull_meV_per_atom": 0, "magnetic_order": "ferromagnetic"}, "notes_on_the_results": {"notes": ["By Löwdin's projections in the DFT code, Ir's d orbitals hold 7.07 electrons, and dxy + dx²−y² − (dxz + dyz)/2 − dz² is −0.48, with z along the axis of Vzz. These counts move charge from anions to cations, so they compare only between sites with like neighbours, and to about 0.03 electron. A positive imbalance makes Vzz more positive, but uneven p orbitals, which aren't counted, often outweigh it.", "The gradient at Ir is less sure than the known error says.", "The gradients are those of the magnetic state, whose order, uneven filling of the orbitals or slight distortion can give a site a gradient or an asymmetry that the structure's symmetry forbids. Where it makes a site's atoms differ, the largest is given. Vzz runs from +7.40 to +8.71 at O. An NQR line leaves out the hyperfine field of that order, which would split it.", "The remaining notes are on the crystal's structure and ground state.", "A distortion to a lower symmetry strains the crystal by up to 0.9% and shifts atoms by up to 0.05 Å, which is averaged out in the structure that is given.", "Without a U, the gap in r²SCAN of a compound with moments on an open d shell can be several times too narrow.", "We don't give the band gap with spin–orbit coupling, which is in doubt."]}, "run_times": {"this_property": ["r²SCAN single point with electric field gradients (22 atoms, 120 k-points, spin-polarised): 5.1 min on 4 vCPUs (Intel Xeon).", "r²SCAN single point (22 atoms, 120 k-points, spin-polarised): 55 s on 16 vCPUs (AMD EPYC).", "Together these used 35 vCPU-minutes."]}}